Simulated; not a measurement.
{"formula": "YPdP", "space_group": "P6_3/mmc", "property": "band gap", "method": {"name": "HSE06, without phonons or spin–orbit coupling", "program": "dft", "known_error": "In our tests HSE06 closed several narrow gaps, of up to 0.3 eV, and an optical one of 0.75 eV. A zero can also be false where the real crystal has a lower symmetry."}, "values": {"band_gap_eV": 0.0}, "structure": {"cell": {"a": 4.147, "c": 15.138}, "sites": [["Y", "2a", 0, 0, 0], ["Y", "2b", 0, 0, 0.25], ["Pd", "4f", "1/3", "2/3", 0.131], ["P", "4f", "1/3", "2/3", 0.6196]], "relaxed_in": "r²SCAN", "starting_structure": "a calculated one from the Alexandria database"}, "ground_state": {"method": "r²SCAN", "program": "dft", "energy_above_hull_meV_per_atom": 0, "band_gap_eV": 0.0, "magnetic_order": "none"}, "run_times": {"this_property": ["HSE06 single point with band energies (12 atoms, 98 k-points, bands at 3 k-points): 37 s on 16 vCPUs (Intel Xeon)."]}}